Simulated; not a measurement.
{"formula": "Ag8Sn3", "space_group": "C2/m", "property": "relaxed structure and formation energy", "method": {"name": "r²SCAN", "program": "dft", "known_error": "On alloys and other crystals with few anions or none in our tests, it missed measured formation enthalpies by 0.05 eV per atom and volumes by 1.5% on average. Its competing phases and elements may have used any of our builds. Put on one zero, their energies agreed within 0.13 meV per atom in nine of ten, but about one magnetic run in fifty ended in another state."}, "notes": ["A learned potential took the relaxation's first steps, and DFT finished it. No distortion of lower symmetry was looked for, except any that an order of spins or orbitals brings, so the crystal may be unstable against one.", "The values with spin–orbit coupling rest on a further run, with no atom moved. All the others leave it out.", "The hull is built from a list of measured and predicted phases of these elements, in the same method. Most of those were relaxed by a learned potential and then loosely by DFT, which in a few left the potential's cell as it was.", "In our tests the cohesive energies of 22 transition metals missed by 0.4 eV per atom on average, and a compound carries its elements' errors in proportion.", "The states at the Fermi level are averaged over about 0.1 eV.", "A label such as Ag1 counts that element's sites, in the structure's order.", "The formation energy is relative to fcc Ag and grey Sn.", "Our list of phases has no other structure of this formula, so none was compared.", "r²SCAN puts grey tin, the reference for Sn, about 0.1 eV per atom too far below white tin, the metal (against the real difference in Mehl et al., arXiv:2010.07168). So a metal's formation energy can be about 0.1 eV too high for each Sn atom, as our fit to measured intermetallics also finds, with a wide scatter. That changes its energy above the hull only where elemental Sn is a competing phase."], "structure": {"cell": {"a": 9.368, "b": 4.238, "c": 10.916, "beta": 103.84}, "sites": [["Ag", "4i", 0.1775, 0, 0.2707], ["Ag", "4i", 0.2755, 0, 0.9112], ["Ag", "4i", 0.3637, 0, 0.5475], ["Ag", "4i", 0.4531, 0, 0.1809], ["Sn", "2a", 0, 0, 0], ["Sn", "4i", 0.0988, 0, 0.6433]], "relaxed_in": "r²SCAN", "before_relaxation": {"source": "a calculated one from the Alexandria database", "space_group": "C2/m", "cell": {"a": 9.388, "b": 4.314, "c": 11.065, "beta": 104.14}, "sites": [["Ag", "4i", 0.177, 0, 0.2709], ["Ag", "4i", 0.275, 0, 0.91], ["Ag", "4i", 0.3638, 0, 0.5459], ["Ag", "4i", 0.452, 0, 0.1803], ["Sn", "2a", 0, 0, 0], ["Sn", "4i", 0.0981, 0, 0.6432]]}}, "values": {"formation_energy_eV_per_atom": 0.054, "energy_above_hull_meV_per_atom": 54, "cohesive_energy_eV_per_atom": 2.92, "band_gap_eV": 0.0, "states_at_fermi_level_per_eV_per_atom": 0.32, "unenhanced_sommerfeld_coefficient_mJ_per_K2_per_mol_of_atoms": 0.74, "density_g_per_cm3": 9.62, "volume_Å3_per_atom": 19.13, "magnetic_order": "none", "formation_energy_with_spin_orbit_eV_per_atom": 0.056, "band_gap_with_spin_orbit_eV": 0.0, "states_at_fermi_level_with_spin_orbit_per_eV_per_atom": 0.32, "dimensions_of_bonding": 3, "is_polar": false, "nearest_neighbours_Å": {"Ag–Sn": 2.91, "Ag–Ag": 2.95}, "neighbours": {"Ag1": "4 Sn (1 at 2.96, 2 at 2.97 and 1 at 3.02 Å) and 8 Ag at 2.97 to 3.11 Å [cuboctahedron]", "Ag2": "8 Ag at 2.95 to 3.02 Å and 4 Sn (1 at 2.97, 2 at 2.98 and 1 at 3.00 Å) [cuboctahedron]", "Ag3": "5 Sn (1 at 2.91, 2 at 3.05 and 2 at 3.06 Å) and 7 Ag at 2.98 to 3.11 Å [cuboctahedron]", "Ag4": "8 Ag at 2.95 to 3.05 Å and 4 Sn (2 at 2.98 and 2 at 3.00 Å) [cuboctahedron]", "Sn1": "12 Ag at 2.97 to 3.02 Å [cuboctahedron]", "Sn2": "11 Ag at 2.91 to 3.06 Å and 1 Sn at 3.23 Å [cuboctahedron]"}, "lowest_mixture_of_other_formulas": [{"formula": "Ag", "share_of_atoms": 0.727}, {"formula": "Sn", "share_of_atoms": 0.273}], "energy_above_that_mixture_meV_per_atom": 54}, "notes_on_the_results": {"notes": ["The relaxed crystal is itself among the listed phases, one from Alexandria.", "No lower state came from starting with parallel spins."]}, "run_times": {"relaxation_and_ground_state": ["The learned potential PET-MAD, first guess at the structure, which DFT may not use (11 atoms): 13 s on 4 vCPUs (AMD EPYC).", "r²SCAN single point, 5 runs (11 atoms): from 9 s (180 k-points, light settings) to 26 s (180 k-points, spin-polarised, light settings) on 4 vCPUs, summing to 89 s.", "r²SCAN relaxation, 2 runs (11 atoms, 4 steps): 31 s (200 k-points) and 83 s (480 k-points) on 4 vCPUs (Intel Xeon).", "r²SCAN single point with band energies (11 atoms, 240 k-points, bands at 318 k-points): 2.5 min on 4 vCPUs (Intel Xeon Platinum 8259CL).", "r²SCAN single point with density of states (11 atoms, 108 k-points, 864-point k-mesh for the density of states): 52 s on 4 vCPUs (Intel Xeon Platinum 8488C).", "r²SCAN+SOC single point with density of states (11 atoms, 108 k-points, 864-point k-mesh for the density of states): 31 s on 16 vCPUs (AMD EPYC 9R45).", "Together these used 36 vCPU-minutes."]}}